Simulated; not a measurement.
{"reaction": "In(nBu)Cl2 → InCl2 + nBu", "what": "Loss of nBu from butyldichloroindium as a radical, in the gas", "ligands": {"nBu": "butyl"}, "about": "Each species is calculated as one uncharged molecule in vacuum, in its lowest form found, whatever its form in a real solid, liquid or vapour. Molecules are chosen to fill series, and some have never been made.", "series": ["Loss of nBu from M(nBu)Cl2 as a radical, in the gas", "Loss of X from InCl2X as a radical, in the gas"], "method": {"program": "The DFT code, in Gaussian basis sets, with all electrons and scalar relativity (X2C).", "structures": "Shapes, conformers and spins were searched with the learned potential OrbMol-v2. The lowest few of each spin were then relaxed in PBE0-D3(BJ), which also gave the harmonic vibrations. That used x2c-TZVPPall on C and H, and the energies' basis on other atoms.", "energies": "Single points on those structures, each with a search for lower electronic states, in x2c-TZVPPall (quadruple zeta from K on) with added diffuse functions, and with no counterpoise correction. Open shells are unrestricted, and so is a singlet where that lowers it. Each species has the spin that is lowest in ωB97M-V, which is the main method. ωB97M(2) is a double hybrid.", "CCSD(T)": "On restricted Hartree–Fock orbitals, in x2c-TZVPPall, plus MP2's change on going to x2c-QZVPPall with added diffuse functions. Hf to Hg instead have cc-pwCVTZ-PP and cc-pwCVQZ-PP, with core potentials. The valence is correlated, with any shells just under it, and the rest is frozen. It isn't extrapolated to a complete basis.", "thermal_terms": "An ideal gas at 1 bar, of rigid rotors with PBE0-D3(BJ)'s unscaled harmonic vibrations. The entropy of modes under about 100 cm⁻¹ is damped by Grimme's formula. Only one conformer counts, so entropies and free energies of floppy molecules are rough. All the methods share these terms, and the spin–orbit shift.", "charges_and_bond_orders": "Intrinsic charges and spin populations come from the DFT code's own form of intrinsic atomic orbitals, and bond orders are Wiberg–Mayer indices in similar orbitals.", "spin_orbit_coupling": "Its shift is that of self-consistent two-component PBE0, in a triple-zeta basis with spin–orbit core potentials on heavy atoms. A light degenerate radical has its first-order lowering instead, and a free F, Cl or Br atom has its hydride's shift plus that lowering (an atom's from the DFT code's built-in PBE atom)."}, "check_against_measurements": "This reaction counts as unchecked, as the check had too few cases like it. On 36 measured main-group bond enthalpies (nearly all to H, halogens or alkyls, and none of them to Ga or In), ωB97M-V is off by a mean of 10 kJ/mol (3.1%), and passes the marks that were set beforehand.", "check_of_the_search": "Of 139 random reactions that were searched again, with 2.5 times the effort and other random starts, 0 of 263 species and 2 of 32 saddles came out over 4 kJ/mol lower. The largest fall in a barrier was 41 kJ/mol (13%). The reaction enthalpies moved by a mean of 0.1 kJ/mol (0.04%). That leaves out 1 whose repeat hadn't ended.", "products_less_reactants": {"enthalpy_at_298_K_kJ_per_mol": {"ωB97M-V": 254.4, "PBE0-D3(BJ)": 240.4, "r²SCAN-D4": 224.9, "ωB97M(2)": 258.5, "CCSD(T)": 256.2}, "agreement": "The 5 values agree on its sign. They span 34 kJ/mol, or 13% of ωB97M-V's.", "its_parts_kJ_per_mol": {"ωB97M-V electronic energy": 266.6, "spin–orbit shift": 0.2, "PBE0-D3(BJ) zero-point energy": -14.2, "heating to 298 K": 1.8}, "PBE0-D3(BJ)_entropy_at_298_K_J_per_mol_K": 185, "ωB97M-V_Gibbs_energy_at_1_bar_kJ_per_mol": {"298 K": 199, "500 K": 159, "700 K": 119}, "D3(BJ)_dispersion's_part_of_PBE0's_value_kJ_per_mol": 11.8}, "the_broken_bond_in_PBE0-D3(BJ)": {"ligand": "nBu", "distances_Å": {"In–C": 2.146}, "bond_order": 0.85, "relaxed_force_constant_N_per_m": 187, "ligand's_intrinsic_charge_e": -0.18, "ligand's_Bader_charge_e": -0.22, "electronic_energy_to_part_the_unrelaxed_fragments_kJ_per_mol": 281, "their_relaxation_afterwards_kJ_per_mol": {"the rest": -2, "the ligand": -26}}, "ceilings_on_the_rate": {"method": "A rough ceiling, as no path was searched: the equilibrium constant, times the rate at which the two products would rejoin if every collision of hard spheres 5 Å across did so, and at most kT/h. A barrier to rejoining, a change of spin or the need to line up makes the real rate lower, perhaps by powers of ten. It's the forward rate alone, in the high-pressure limit, so a small molecule at a reactor's pressure can be far slower, and a surface far faster. The rates aren't checked against measurements, and an error of 10 kJ/mol changes one 8-fold at 300 °C. The methods share their entropies, whose error can be tenfold too, and isn't in the spread.", "200 °C": {"log10_of_the_rate_per_s": {"ωB97M-V": -8.4, "PBE0-D3(BJ)": -6.9, "r²SCAN-D4": -5.2, "ωB97M(2)": -8.9, "CCSD(T)": -8.6}, "spread_across_methods_in_powers_of_ten": 3.7, "in_ωB97M-V": {"set_by": "the products' parting", "ΔH_kJ_per_mol": 254, "log10_of_the_prefactor_of_exp(−ΔH/RT)_per_s": 19.6}}, "300 °C": {"log10_of_the_rate_per_s": {"ωB97M-V": -3.5, "PBE0-D3(BJ)": -2.2, "r²SCAN-D4": -0.8, "ωB97M(2)": -3.8, "CCSD(T)": -3.6}, "spread_across_methods_in_powers_of_ten": 3.1, "in_ωB97M-V": {"set_by": "the products' parting", "ΔH_kJ_per_mol": 253, "log10_of_the_prefactor_of_exp(−ΔH/RT)_per_s": 19.6}}, "400 °C": {"log10_of_the_rate_per_s": {"ωB97M-V": 0.0, "PBE0-D3(BJ)": 1.1, "r²SCAN-D4": 2.3, "ωB97M(2)": -0.3, "CCSD(T)": -0.1}, "spread_across_methods_in_powers_of_ten": 2.6, "in_ωB97M-V": {"set_by": "the products' parting", "ΔH_kJ_per_mol": 252, "log10_of_the_prefactor_of_exp(−ΔH/RT)_per_s": 19.5}}}, "species": [{"species": "In(nBu)Cl2", "name": "butyldichloroindium", "formula": "C4H9Cl2In", "spin": "singlet", "starts_relaxed": {"by the learned potential": 40, "by DFT, until clearly higher": 3}, "in_PBE0-D3(BJ)": {"bonds_to_the_centre": [{"ligand": "nBu", "count": 1, "distances_Å": {"In–C": 2.146}, "bond_order": 0.85, "relaxed_force_constant_N_per_m": 187, "ligand's_intrinsic_charge_e": -0.18}, {"ligand": "Cl", "count": 2, "distances_Å": {"In–Cl": 2.327}, "bond_order": 0.9, "relaxed_force_constant_N_per_m": 200, "ligand's_intrinsic_charge_e": -0.38}], "angles_degrees": {"C–In–Cl": [121, 127], "Cl–In–Cl": [111]}, "centre's_charge_e": {"intrinsic": 0.96, "Bader": 1.43}, "dipole_moment_D": 4.38, "highest_filled_level_eV": -8.1, "orbital_gap_eV": 6.51, "zero_point_energy_kJ_per_mol": 325.3, "entropy_at_298_K_J_per_mol_K": 446, "strongest_harmonic_infrared_bands_[cm⁻¹,km/mol]": [[347, 37], [360, 82], [2986, 41], [3023, 35], [3048, 35]], "atoms_Å": "In 0.000 0.000 0.000; C 1.389 0.694 4.512; C 1.092 0.978 3.051; C -0.385 1.204 2.773; C -0.683 1.545 1.324; H 1.080 1.530 5.144; H 0.854 -0.196 4.852; H 2.454 0.526 4.678; H 1.447 0.131 2.447; H 1.661 1.853 2.717; H -0.744 2.021 3.410; H -0.946 0.314 3.075; H -0.187 2.465 1.007; H -1.752 1.665 1.135; Cl 0.797 0.253 -2.172; Cl -0.003 -2.244 0.646"}}, {"species": "InCl2", "name": "indium dichloride", "formula": "Cl2In", "spin": "doublet", "⟨S²⟩_in_ωB97M-V": 0.755, "starts_relaxed": {"by the learned potential": 8, "by DFT, until clearly higher": 3}, "in_PBE0-D3(BJ)": {"bonds_to_the_centre": [{"ligand": "Cl", "count": 2, "distances_Å": {"In–Cl": 2.352}, "bond_order": 0.95, "relaxed_force_constant_N_per_m": 178, "ligand's_intrinsic_charge_e": -0.36}], "angles_degrees": {"Cl–In–Cl": [119]}, "centre's_charge_e": {"intrinsic": 0.72, "Bader": 1.12}, "centre's_intrinsic_spin_population": 0.67, "dipole_moment_D": 2.57, "highest_filled_level_eV": -7.11, "orbital_gap_eV": 2.65, "zero_point_energy_kJ_per_mol": 4.5, "entropy_at_298_K_J_per_mol_K": 312, "strongest_harmonic_infrared_bands_[cm⁻¹,km/mol]": [[320, 19], [349, 82]], "atoms_Å": "In 0.000 0.000 0.000; Cl -2.211 -0.617 0.513; Cl 1.285 -1.389 -1.397"}}, {"species": "nBu", "name": "butyl radical", "formula": "C4H9", "smiles": "[CH2]CCC", "spin": "doublet", "⟨S²⟩_in_ωB97M-V": 0.753}], "run_times": ["search over shapes, conformers and spins, with the learned potential OrbMol-v2, 3 runs (3 to 16 atoms): 12 to 100 s each on 4 vCPUs (AMD EPYC).", "PBE0-D3(BJ) relaxations and vibrations, in the DFT code (16 atoms): 409 s on 8 vCPUs (AMD EPYC).", "single points in four functionals, with PBE0's charges and bond orders, in the DFT code (16 atoms): 140 s on 8 vCPUs (AMD EPYC).", "PBE0-D3(BJ) relaxations and vibrations, in the DFT code, 2 runs (3 to 13 atoms): 25 to 102 s each on 4 vCPUs (AMD EPYC).", "single points in four functionals, with PBE0's charges and bond orders, in the DFT code, 2 runs (3 to 13 atoms): 35 to 43 s each on 4 vCPUs (AMD EPYC).", "PBE0 single points without and with spin–orbit coupling, in the DFT code (16 atoms): 15 s on 8 vCPUs (AMD EPYC).", "CCSD(T) in a triple-zeta basis, and MP2 in a quadruple-zeta one, in the DFT code (16 atoms): 286 s on 16 vCPUs (AMD EPYC).", "PBE0 single points without and with spin–orbit coupling, in the DFT code, 2 runs (3 to 13 atoms): 21 to 23 s each on 4 vCPUs (AMD EPYC).", "CCSD(T) in a triple-zeta basis, and MP2 in a quadruple-zeta one, in the DFT code, 2 runs (3 to 13 atoms): 14 to 103 s each on 8 vCPUs (AMD EPYC).", "PBE0-D3(BJ) single points of the two unrelaxed fragments, in the DFT code (3 atoms): 7 s on 4 vCPUs (AMD EPYC)."]}